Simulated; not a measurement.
{"formula": "MnTiO4", "space_group": "P2_1/c", "property": "dielectric response", "method": {"name": "r²SCAN+U (U = 1.7 eV on Mn and 1.4 eV on Ti) finite displacements for the vibrations and the Born charges, by forces and Berry phases, and HSE06 perturbation theory for the electronic permittivity, at 0 K, in its magnetic order", "program": "dft", "known_error": "In our tests of this method on magnetic insulators in which HSE06 gave a value, most of them with a U, the electronic permittivity was typically 5% from the measured one (12 crystals, whose mean errors reached 10%), and the static one typically 7% (15, many measured at room temperature, whose mean errors reached 21%)."}, "notes": ["Perturbation theory here doesn't take r²SCAN with spin, so the electronic permittivity is HSE06's, on the same structure.", "The indices and the reflectance, at normal incidence, hold well below the gap and above the vibrations, and the polarisability is by Clausius and Mossotti's relation. A single permittivity is a mean over directions, and the single index and the reflectance follow from the mean electronic permittivity. The principal indices are listed lowest first, and the birefringence is their spread.", "Tensors have x along a and y in the plane of a and b, and a Born tensor is that of the atom at its site's listed position, with a row for each direction of the field. An element's sites are numbered in the structure's order.", "The listed frequencies are harmonic, at Γ and transverse, with each degenerate set given once. Stability away from Γ wasn't calculated.", "The remaining notes are on the crystal's structure and ground state.", "In our tests on oxides, the gap in r²SCAN with a U missed measured ones by 0.5 eV on average, and was about as often too wide as too narrow.", "r²SCAN+U can choose the wrong magnetic order, or give one to a crystal that really has none."], "caution": "Some of these results are doubtful; see the notes after them.", "structure": {"cell": {"a": 5.368, "b": 4.506, "c": 5.353, "beta": 113.8}, "sites": [["Mn", "2a", 0, 0, 0], ["Ti", "2d", 0.5, 0, 0.5], ["O", "4e", 0.1473, 0.2012, 0.3433], ["O", "4e", 0.3423, 0.6856, 0.6452]], "relaxed_in": "r²SCAN+U (U = 1.7 eV on Mn and 1.4 eV on Ti)", "starting_structure": "a calculated one from the Alexandria database"}, "values": {"static_permittivity": 49.6, "electronic_permittivity": 7.17, "ionic_permittivity": 42.4, "refractive_index": 2.68, "principal_refractive_indices": [2.606, 2.606, 2.814], "birefringence": 0.208, "reflectance_below_the_gap": 0.208, "electronic_polarisability_Å3_per_formula_unit": 9.51, "static_permittivity_tensor": [[44.2, 0, -7.3], [0, 54.6, 0], [-7.3, 0, 49.9]], "electronic_permittivity_tensor": [[7.04, 0, 0.46], [0, 6.79, 0], [0.46, 0, 7.67]], "born_charges_e": [{"site": "Mn", "mean": 5.09, "tensor": [[4.86, 0.77, 0.04], [1.11, 4.85, -0.19], [0.14, -0.82, 5.55]]}, {"site": "Ti", "mean": 6.63, "tensor": [[6.73, 1.07, 0.97], [0.68, 6.18, -0.95], [0.79, -0.37, 6.97]]}, {"site": "O1", "mean": -2.79, "tensor": [[-2.73, 1.32, -0.19], [1.36, -2.65, -0.89], [-0.09, -1.0, -2.98]]}, {"site": "O2", "mean": -3.07, "tensor": [[-3.06, -1.44, -0.32], [-1.41, -2.86, 0.88], [-0.38, 0.82, -3.28]]}], "infrared_active_frequencies_cm-1": [128, 135, 147, 177, 212, 270, 306, 326, 339, 372, 373, 377, 423, 430, 484, 511, 520, 549, 558, 583, 584], "permittivity_that_each_adds": [2.44, 9.35, 7.69, 2.38, 0.2, 2.51, 0.67, 2.96, 2.56, 3.97, 0.61, 3.86, 0.11, 0.44, 0.03, 0.65, 0.36, 0.85, 0.73, 0.02, 0.03], "other_optical_frequencies_cm-1": [144, 314, 315, 432, 496, 507, 526, 547, 639, 660, 677, 797], "highest_polar_longitudinal_frequency_cm-1": 809}, "ground_state": {"method": "r²SCAN+U", "program": "dft", "energy_above_hull_meV_per_atom": 18, "magnetic_order": "antiferromagnetic"}, "notes_on_the_results": {"notes": ["Of the 42.4 that the ions add to the mean permittivity, 9.35 comes from the vibration at 135 cm⁻¹ (kinetic energy 68% Ti, 21% Mn and 11% O), 7.69 from that at 147 cm⁻¹ (74% Ti, 15% Mn and 11% O) and 3.97 from that at 372 cm⁻¹ (41% O, 37% Mn and 22% Ti). The lowest vibration that adds 0.1 or more is at 128 cm⁻¹ (67% Ti and 28% Mn), and adds 2.44. The polar vibrations' mean frequency, weighted by what each adds and taken over inverse squares, is 183 cm⁻¹.", "The lowest optical vibration's kinetic energy is 67% Ti and 28% Mn, and the highest one's 100% O.", "Where the gap without exact exchange is narrow or closed, as it is here, HSE06's electronic permittivity can be far off.", "The structure's symmetry forbids piezoelectricity.", "For comparison, the crystal was relaxed again and calculated wholly in PBEsol, with a U of 3.9 eV on Mn. Its volume there is 0.5% smaller. Its gap on the k-mesh is then 0.93 eV. That gives a mean electronic permittivity of 9.50 and a static one of 72.6, with the lowest vibration at 106 cm⁻¹. That relaxation, and any run in PBEsol with phonons or Berry phases, count in this record's times, but not in its values."]}, "run_times": {"this_property": ["r²SCAN+U finite-difference Γ-point phonons with their ground state (24 atoms, 96 k-points, spin-polarised): 18 min on 16 vCPUs (AMD EPYC).", "r²SCAN+U single point with Berry-phase polarisation, 15 runs (24 atoms, 224 k-points, spin-polarised): 2.1 to 5.5 min each on 16 vCPUs, summing to 58 min.", "r²SCAN+U single point with Berry-phase polarisation, 4 runs (24 atoms, 224 k-points, spin-polarised): 34 to 35 s each on one H100 GPU, summing to 2.3 min.", "HSE06 single point (24 atoms, 32 k-points, spin-polarised): 44 s on 16 vCPUs (AMD EPYC).", "HSE06 DFPT permittivity and Born charges with their ground state (24 atoms, 32 k-points, spin-polarised): 50 min on 32 vCPUs (Intel Xeon).", "PBEsol+U single point, 2 runs (24 atoms, spin-polarised): 12 s (50 k-points) and 22 s (160 k-points) on 4 vCPUs.", "PBEsol+U single point (24 atoms, 192 k-points, spin-polarised): 4 s on one H100 GPU.", "PBEsol+U relaxation (24 atoms, 105 k-points, spin-polarised, 5 steps): 11 s on 16 vCPUs (AMD EPYC).", "PBEsol+U single point with band energies (24 atoms, 160 k-points, bands at 179 k-points, spin-polarised): 31 s on 16 vCPUs (AMD EPYC).", "PBEsol+U single point with band energies (24 atoms, 160 k-points, bands at 5 k-points, spin-polarised): 3 s on one H100 GPU.", "PBEsol+U DFPT Γ-point phonons, permittivity and Born charges with their ground state (24 atoms, 96 k-points, further k-points of its own for the field's response, spin-polarised): 4.0 min on 16 vCPUs (AMD EPYC).", "Together these used 49 vCPU-hours and 2.4 min of an H100."]}}